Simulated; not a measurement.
{"formula": "CsDyMgTe3", "space_group": "Cmcm", "property": "effective masses", "method": {"name": "r²SCAN+rVV10 without spin–orbit coupling or phonons, as the bare bands' conductivity masses, averaged over each edge's carriers at 300 K", "program": "Our DFT code and BoltzTraP2 26.3.1", "known_error": "We have no test with 4f electrons in the core, and in our tests against HSE06 with spin–orbit coupling, r²SCAN's mean masses were 8% off for the electrons of 12 semiconductors and 13% off for the holes of nine, which were mostly too light."}, "notes": ["A carrier's mass is the harmonic mean over directions.", "The distance to the next band is the least at one k-point, among the states within 0.1 eV of the edge.", "Spin–orbit coupling on its heavy atoms can change the masses markedly.", "Real 4f levels, which are left out, can lie within the gap, and then take the place of a band edge.", "Coordinates of k are in the reciprocal axes of the conventional cell.", "The remaining notes are on the crystal's structure and ground state.", "Dy is calculated as trivalent, with its 4f electrons held in the core, so their moment and levels are left out. Its PAW file is pslibrary's, regenerated with an added f projector that was set by agreement with VASP.", "The gap in r²SCAN+rVV10 is typically 20 to 30% too narrow, by our tests.", "With spin–orbit coupling a gap in r²SCAN+rVV10 is usually too narrow, so it needn't be nearer the real one than the gap without.", "The ground state's values with spin–orbit coupling are our DFT code's without it, plus the changes that VASP finds in r²SCAN, since our DFT code can't add it with our PAW files that hold 4f electrons in the core."], "caution": "The crystal's structure or ground state is in some doubt; see the notes after the results.", "values": {"electron_mass_mₑ": 0.51, "electron_masses_by_direction_mₑ": {"along a": 0.23, "along c": 1.0, "along b": 1.5}, "electron_density_of_states_mass_mₑ": 0.72, "effective_density_of_conduction_states_at_300_K_per_cm3": 1.5e+19, "conduction_bottom_at": "zone-boundary point k = (0, 1, 0)", "distance_to_the_next_conduction_band_eV": 0.21, "hole_mass_mₑ": 0.57, "hole_masses_by_direction_mₑ": {"along a": 0.24, "along c": 1.4, "along b": 2.7}, "hole_density_of_states_mass_mₑ": 0.9, "effective_density_of_valence_states_at_300_K_per_cm3": 2.1e+19, "valence_top_at": "Γ", "distance_to_the_next_valence_band_eV": 0.03}, "structure": {"cell": {"a": 4.495, "b": 16.725, "c": 11.793}, "sites": [["Cs", "4c", 0, 0.2555, 0.25], ["Dy", "4a", 0, 0, 0], ["Mg", "4c", 0, 0.5396, 0.25], ["Te", "4c", 0, 0.9397, 0.25], ["Te", "8f", 0, 0.3768, 0.5495]], "relaxed_in": "r²SCAN+rVV10", "starting_structure": "a calculated one, made by putting other elements into a structure from the Materials Project or the Crystallography Open Database and relaxing it with the learned potential PET-OMat"}, "ground_state": {"method": "r²SCAN+rVV10", "program": "our DFT code", "energy_above_hull_meV_per_atom": 0, "magnetic_order_without_4f_moments": "none"}, "notes_on_the_results": {"notes": ["The remaining notes are on the crystal's structure and ground state.", "The ground state's band edges weren't searched for again with spin–orbit coupling, so its gap with that may be too wide."]}, "run_times": {"this_property": ["Our DFT code, r²SCAN+rVV10 single point with band energies, 6 runs (12 atoms, 24 k-points): from 10 s (bands at 28 k-points) to 62 s (bands at 320 k-points) on 16 vCPUs (Intel Xeon), summing to 3.1 min.", "BoltzTraP2, band interpolation and Boltzmann transport (12 atoms, 7 bands, 633 irreducible k-points): 11 s on 4 vCPUs (AMD EPYC).", "Together these used 51 vCPU-minutes."]}}